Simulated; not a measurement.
{"formula": "CdPd(CN)6", "space_group": "Fm-3m", "property": "relaxed structure and formation energy", "method": {"name": "r²SCAN", "program": "dft", "known_error": "On compounds other than oxides and halides in our tests, it missed measured formation enthalpies by 0.06 eV per atom and volumes by 1.6% on average. Its competing phases and elements may have used any of our builds. Put on one zero, their energies agreed within 0.13 meV per atom in nine of ten, but about one magnetic run in fifty ended in another state."}, "notes": ["A learned potential took the relaxation's first steps, and DFT finished it. No distortion of lower symmetry was looked for, except any that an order of spins or orbitals brings, so the crystal may be unstable against one.", "The hull is built from a list of measured and predicted phases of these elements, in the same method. Most of those were relaxed by a learned potential and then loosely by DFT, which in a few left the potential's cell as it was.", "In our tests the cohesive energies of 22 transition metals missed by 0.4 eV per atom on average, and a compound carries its elements' errors in proportion.", "Our list of phases has no other structure of this formula, so none was compared.", "The gap in r²SCAN is typically 20 to 30% too narrow, by our tests."], "structure": {"cell": {"a": 10.968}, "sites": [["Cd", "4a", 0, 0, 0], ["Pd", "4b", 0.5, 0.5, 0.5], ["C", "24e", 0.3173, 0, 0], ["N", "24e", 0.2123, 0, 0]], "relaxed_in": "r²SCAN", "before_relaxation": {"source": "a calculated one from the Materials Project", "space_group": "Fm-3m", "cell": {"a": 11.054}, "sites": [["Cd", "4a", 0, 0, 0], ["Pd", "4b", 0.5, 0.5, 0.5], ["C", "24e", 0.3173, 0, 0], ["N", "24e", 0.2119, 0, 0]]}}, "values": {"formation_energy_eV_per_atom": 0.456, "energy_above_hull_meV_per_atom": 529, "cohesive_energy_eV_per_atom": 5.23, "band_gap_eV": 4.5, "gap_is_direct": false, "least_direct_gap_eV": 4.67, "density_g_per_cm3": 1.89, "volume_Å3_per_atom": 23.56, "magnetic_order": "none", "dimensions_of_bonding": 3, "is_polar": false, "nearest_neighbours_Å": {"C–N": 1.15, "Pd–C": 2.0, "Cd–N": 2.33}, "neighbours": {"Cd": "6 N at 2.33 Å [CdN₆ octahedron]", "Pd": "6 C at 2.00 Å [PdC₆ octahedron]", "C": "1 N at 1.15 Å and 1 Pd at 2.00 Å (N–C–Pd 180°)", "N": "1 C at 1.15 Å and 1 Cd at 2.33 Å (C–N–Cd 180°)"}, "lowest_mixture_of_other_formulas": [{"formula": "N2", "space_group": "Pa-3", "share_of_atoms": 0.429, "formation_energy_eV_per_atom": -0.016, "structure_is_from": "the Materials Project"}, {"formula": "C", "share_of_atoms": 0.429}, {"formula": "PdCd", "space_group": "P4/mmm", "share_of_atoms": 0.143, "formation_energy_eV_per_atom": -0.46, "structure_is_from": "the Materials Project"}], "energy_above_that_mixture_meV_per_atom": 529}, "measured": ["Measured: density 1.92 g/cm³ (cubic Prussian blue analog)."], "notes_on_the_results": {"notes": ["The formation energy is relative to hcp Cd, fcc Pd (ferromagnetic in r²SCAN, unlike the real metal; the moments lower that metal by about 10 meV per Pd atom), graphite and N₂ molecules.", "The relaxed crystal is itself among the listed phases, one from the Materials Project, and the Materials Project or the COD lists a sample in its space group.", "No moments survive from a start with parallel spins.", "The band gap is indirect, from L to X. The least direct gap lies at a point near k = (0.55, 0.47, 0.27). Here k is in the reciprocal axes of the conventional cell."]}, "run_times": {"relaxation_and_ground_state": ["r²SCAN single point, 2 runs (14 atoms): 4 s (5×5×5 k-mesh) and 10 s (3×3×3 k-mesh, spin-polarised) on 4 vCPUs.", "r²SCAN relaxation (14 atoms, 3×3×3 k-mesh, 4 steps): 4 s on 4 vCPUs (AMD EPYC).", "r²SCAN single point with band energies, 4 runs (14 atoms, 3×3×3 k-mesh): from 4 s (bands at 7 k-points) to 11 s (bands at 15 k-points) on 4 vCPUs, summing to 25 s.", "Together these used 2.9 vCPU-minutes."]}}